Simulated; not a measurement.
{"formula": "Cd3BeS4", "space_group": "P-43m", "property": "point defect", "of": {"defect": "Ni on Cd's site"}, "method": {"name": "HSE06 supercell at one k-point, with the atoms held where r²SCAN left them after a search in PBEsol, and corrected for its size", "program": "VASP 6.6.1, with our DFT code for the band gap and the permittivities, and pydefect 0.10.1 for the correction", "known_error": "Twelve levels of V to Ni in five semiconductors, none an oxide or halide, lay 0.2 eV too near the valence band on average and up to 0.75."}, "notes": ["Where Ni has a partly filled d or f shell, its levels are less sure, since its structures and spins come from semilocal functionals, and a hybrid too can misplace such a shell.", "An electron that might trap itself beside it wasn't sought. Only the nearest neighbours are listed, so longer bonds may be left out.", "The remaining notes are on the crystal's structure and ground state.", "The gap in r²SCAN is typically 20 to 30% too narrow, by our tests."], "caution": "Some of these results are doubtful; see the notes after them.", "structure": {"cell": {"a": 5.616}, "sites": [["Cd", "3c", 0, 0.5, 0.5], ["Be", "1a", 0, 0, 0], ["S", "4e", 0.2216, 0.2216, 0.2216]], "relaxed_in": "r²SCAN", "starting_structure": "a calculated one from the Alexandria database"}, "values": {"host_band_gap_eV": 2.76, "stable_charges": [0, -1], "transition_levels": [{"charges": "0/-1", "above_valence_band_eV": 2.31, "below_conduction_band_eV": 0.44}]}, "ground_state": {"method": "r²SCAN", "program": "our DFT code", "energy_above_hull_meV_per_atom": 51, "magnetic_order": "none"}, "notes_on_the_results": {"notes": ["Charges from +2 to −2 were calculated, in a supercell of 48 atoms whose images lie 9.7 Å apart. There, at one mean-value k-point, away from Γ, VASP relaxed 22 defect structures with PBEsol, and then, with r²SCAN, the best at each charge that the defect held. A relaxation stops, often at its first step in the second functional, once it is predicted to gain under 4 meV more in the first or 8 meV in the second, and that gain is counted. One that runs out of steps may have up to 50 meV left. The size correction (after Kumagai and Oba) uses a static permittivity of 9.0.", "VASP then ran HSE06 on three of the defect's structures and on the perfect cell, with the atoms held. Those are the states that were stable in r²SCAN or might become so, with any other spin that lay lowest in PBEsol but that neither of the two could hold, and the hybrid hasn't tested any other charge. The valence-band top is the perfect cell's highest level, moved by r²SCAN's step from its k-point to the true top, and the gap of 2.8 eV is HSE06's by our DFT code.", "As the Fermi level rises through the gap, the defect's charge goes from 0 to −1. (0/−1) lies 2.31 eV above the valence-band top and 0.44 eV below the conduction-band bottom. No positive state was found to be stable in the gap (though the crossing (+1/0) lies only 0.09 eV inside the valence band).", "Counting from the valence-band top, the study from r²SCAN's energies, in the same gap, has (+1/0) at 0.48 eV; (0/−1) at 2.32 eV.", "At a charge of 0, with two unpaired electrons and 87% of the atoms' spin on one Ni, it has 4 S at 2.30 to 2.35 Å, where Cd had 4 S at 2.54 Å. At a charge of −1, with one unpaired electron and 94% of the atoms' spin on one Ni, it has 4 S at 2.33 Å, where Cd had 4 S at 2.54 Å.", "HSE06 often makes so wide a gap too narrow, by a few tenths of an eV or, in the widest, by over 2 eV, so levels may lie further from one edge or both than is given, and one just inside the true gap may be missed."]}, "run_times": {"this_property": ["Our DFT code, r²SCAN single point (8 atoms, 54 k-points): 6 s on 4 vCPUs (AMD EPYC).", "Our DFT code, HSE06 single point with band energies (8 atoms, 54 k-points, bands at 2 k-points): 23 s on 16 vCPUs (AMD EPYC).", "Our DFT code, r²SCAN single point with band energies (8 atoms, 5×5×5 k-mesh, bands at 4 k-points): 6 s on 4 vCPUs (AMD EPYC).", "Our DFT code, r²SCAN DFPT Γ-point phonons, permittivity and Born charges with their ground state (8 atoms, 5×5×5 k-mesh, further k-points of its own for the field's response): 24 s on 16 vCPUs (AMD EPYC).", "pydefect, finite-size charge corrections, 25 runs: 1 to 3 s each on 4 vCPUs (AMD EPYC), summing to 50 s.", "Its runs, timed or not, include those on the perfect crystal, and the semilocal search for the defect's structures."]}}